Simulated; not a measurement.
{"formula": "C9H21AuBr5P", "space_group": "Cc", "property": "band gap", "method": {"name": "HSE06, without phonons or spin–orbit coupling, but for the values that name the coupling", "program": "dft", "known_error": ""}, "notes": ["HSE06's band edges were sought on its k-mesh, at points where the ground state's bands lie at or near their edges, and where its own levels pointed to a narrower gap. So a place that symmetry doesn't fix is usually taken from those bands, and is only rough.", "The change that spin–orbit coupling makes to the gap is from HSE06 made self-consistent with it.", "Coordinates of k are in the reciprocal axes of the conventional cell."], "values": {"band_gap_eV": 2.73, "gap_type": "indirect, but nearly direct", "valence_top_at": "Γ", "conduction_bottom_at": "zone-boundary point k = (0, 1, 0)", "least_direct_gap_eV": 2.74, "least_direct_gap_at": "near k = (0.32, 0, 0.06)", "band_gap_with_spin_orbit_eV": 2.67, "least_direct_gap_with_spin_orbit_eV": 2.69}, "structure": {"cell": {"a": 8.416, "b": 14.911, "c": 13.922, "beta": 95.46}, "sites": [["Au", "4a", 0.0059, 0.147, 0.0001], ["C", "4a", 0.0056, 0.3405, 0.8601], ["C", "4a", 0.0396, 0.1633, 0.7536], ["C", "4a", 0.1478, 0.2379, 0.4044], ["C", "4a", 0.1731, 0.3796, 0.3086], ["C", "4a", 0.1859, 0.3552, 0.8678], ["C", "4a", 0.2204, 0.1511, 0.7704], ["C", "4a", 0.2342, 0.2841, 0.3264], ["C", "4a", 0.4167, 0.1029, 0.2807], ["C", "4a", 0.4914, 0.2965, 0.1538], ["P", "4a", 0.4515, 0.2784, 0.3517], ["H", "4a", 0.0542, 0.2663, 0.6433], ["H", "4a", 0.0221, 0.2301, 0.3779], ["H", "4a", 0.0441, 0.3767, 0.2904], ["H", "4a", 0.1543, 0.2784, 0.47], ["H", "4a", 0.1957, 0.5795, 0.8734], ["H", "4a", 0.1953, 0.1715, 0.4236], ["H", "4a", 0.2122, 0.2459, 0.2589], ["H", "4a", 0.2107, 0.5764, 0.3927], ["H", "4a", 0.2498, 0.3103, 0.9201], ["H", "4a", 0.225, 0.4127, 0.2491], ["H", "4a", 0.2341, 0.3477, 0.7982], ["H", "4a", 0.255, 0.0998, 0.7201], ["H", "4a", 0.2596, 0.1287, 0.8434], ["H", "4a", 0.2831, 0.2126, 0.7553], ["H", "4a", 0.2885, 0.1014, 0.2865], ["H", "4a", 0.3631, 0.2854, 0.1394], ["H", "4a", 0.4637, 0.1391, 0.4286], ["H", "4a", 0.4603, 0.034, 0.2895], ["H", "4a", 0.4369, 0.1244, 0.2082], ["H", "4a", 0.4851, 0.4031, 0.2563], ["H", "4a", 0.5266, 0.3446, 0.1003], ["Br", "4a", 0.0072, 0.0649, 0.1606], ["Br", "4a", 0.0376, 0.0015, 0.9226], ["Br", "4a", 0.1749, 0.4554, 0.5852], ["Br", "4a", 0.4023, 0.0322, 0.0181], ["Br", "4a", 0.4946, 0.2143, 0.5912]], "relaxed_in": "r²SCAN+rVV10", "starting_structure": "a measured one from the Crystallography Open Database"}, "ground_state": {"method": "r²SCAN+rVV10", "program": "dft", "energy_above_hull_meV_per_atom": 33, "band_gap_eV": 1.93, "band_gap_with_spin_orbit_eV": 1.87, "magnetic_order": "none"}, "run_times": {"this_property": ["HSE06 single point with band energies, 2 runs (74 atoms): 83 s (12 k-points, bands at 6 k-points) and 83 s (9 k-points, bands at 3 k-points) on 32 vCPUs (Intel Xeon).", "HSE06+SOC single point with band energies (74 atoms, 9 k-points, bands at 3 k-points): 11 min on 32 vCPUs (Intel Xeon).", "Together these used 7.1 vCPU-hours."]}}